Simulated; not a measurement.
{"material": "amorphous As₂₇Se₄₃S₃₀", "family": "selector and phase-change alloys", "design": {"base": "Se", "second": "As", "second_percent": 27, "third": "S", "third_percent": 30, "fourth": null, "fourth_percent": 0}, "nominal_atomic_percent": {"As": 27.0, "S": 30.0, "Se": 43.0}, "method": "One cell of this glass, which learned potentials quenched from the melt and DFT then relaxed. One cell's values scatter about the glass's. The melts were cooled under a load, which was chosen to bring six trial glasses near their measured densities. So fast a quench leaves more disorder than a real glass has, and the composition may really crystallise or unmix. VASP then calculated the cells in r²SCAN+rVV10 at one k-point, without spin. A cell counts as relaxed if no force is over 0.15 eV/Å. A learned potential proposes how the ions follow a strain or a field, and directions in which it slides are pinned. That can leave one cell's modulus a fifth too high. The moduli are Voigt's averages, an upper bound. Neighbours are counted within 0.4 Å of the sum of their covalent radii but not across four-membered rings, and their means are over the atoms. The mean bond length averages each kind of bond's median. The formation energy is from the elements' crystals and molecules, whose runs had their own cutoff and k-meshes, with no correction. The electrons' responses are plain r²SCAN's. The spectrum is of independent electrons on a finer mesh, with the empty bands raised by HSE06's shift. Tauc's line is fitted where α is 100,000 to 400,000 per cm. The index is at 1550 nm, from that spectrum alone. The index leaves out the defects' absorption, below the Tauc gap or under 0.25 eV in r²SCAN. A nearly gapless cell's index can be a fifth from the others'.", "check_against_measurements": {"summary": "Against measurements on chalcogenide films and glasses, this method's mean error, and its root-mean-square error in a change, were: density 3% low and 4% (32 cases, and 1 with no value); Young's modulus 14% low and 20% (32 cases); index 7% high and 11% (18 cases); dielectric constant κ 4% high and 24% (8 cases, and 2 with no value); Tauc gap 22% low and 29% (27 cases). Over amorphous materials of all sorts, they were 1% high and 2% for 50 bond lengths, and 1% high and 13% for 53 coordination numbers. Between like materials the Tauc gap did no better than predicting no change. There were too few cases to judge dielectric constant κ. No formation energy or thermal conductivity was compared.", "properties": {"density": {"bar": "met", "least_change_taken_as_resolved": "10%"}, "Young's modulus": {"bar": "missed, with an error in a change of 20%, against a bar of 13% and 44% for predicting no change", "least_change_taken_as_resolved": "22%"}, "refractive index": {"bar": "missed, with an error in a change of 11%, against a bar of 3.5% and 22% for predicting no change", "least_change_taken_as_resolved": "13%"}, "mean bond length": {"bar": "missed, with an error in a change of 2.7% among films, against a bar of 2% and 22% for predicting no change", "least_change_taken_as_resolved": "4%"}, "mean coordination number": {"bar": "missed, with an error in a change of 13% (15% among films), against a bar of 10% and 69% for predicting no change", "least_change_taken_as_resolved": "17%"}}, "failed": {"Tauc gap, between like materials": "an error in a change of 29%, against a bar of 9% and 24% for predicting no change"}}, "atoms_in_the_cell": {"As": 26, "S": 29, "Se": 42}, "density_g_per_cm3": 3.908, "youngs_modulus_gpa": 17.747, "mean_coordination": 2.268, "mean_bond_length_angstrom": 2.33, "formation_energy_ev_per_atom": -0.004, "bulk_modulus_gpa": 14.902, "shear_modulus_gpa": 6.818, "failures": [], "structure_from_the_learned_potential": {"cubic_cell_side_angstrom": 13.845, "positions_angstrom": {"As": [[0.752, 2.771, 6.96], [4.591, 11.051, 3.477], [7.827, 9.89, 10.302], [9.534, 12.53, 13.399], [5.549, 1.263, 1.517], [4.253, 12.088, 6.93], [4.108, 7.825, 11.282], [10.656, 9.804, 3.76], [12.139, 7.144, 1.293], [6.198, 12.276, 12.321], [10.449, 9.132, 12.505], [11.211, 1.082, 6.241], [3.825, 10.319, 0.18], [8.267, 7.169, 0.413], [4.349, 6.822, 7.812], [9.393, 13.033, 9.018], [3.959, 2.773, 9.446], [12.843, 5.047, 8.954], [0.051, 0.29, 11.27], [6.491, 4.308, 1.225], [9.954, 5.518, 11.455], [13.352, 10.799, 5.358], [0.927, 12.248, 8.277], [7.441, 2.22, 8.344], [9.071, 12.557, 4.74], [11.341, 0.788, 2.802]], "S": [[8.608, 3.276, 6.695], [6.926, 5.821, 5.119], [13.738, 11.132, 9.948], [1.702, 12.517, 2.137], [9.911, 11.767, 2.835], [9.077, 4.055, 3.119], [1.12, 4.406, 8.517], [5.627, 3.081, 2.905], [6.994, 8.097, 9.218], [2.983, 11.338, 8.62], [2.605, 12.34, 0.287], [11.169, 10.515, 5.858], [12.06, 2.946, 2.455], [7.754, 0.641, 1.716], [12.344, 2.985, 6.869], [8.909, 9.355, 0.357], [4.537, 13.714, 11.874], [8.763, 3.753, 10.772], [3.578, 10.476, 5.412], [2.872, 13.842, 6.415], [5.988, 11.2, 10.311], [1.998, 3.989, 1.108], [10.665, 11.292, 11.84], [10.949, 3.734, 3.978], [1.586, 5.884, 0.457], [10.934, 0.464, 13.418], [1.166, 0.459, 9.32], [13.469, 7.026, 6.326], [12.412, 5.375, 13.781]], "Se": [[12.785, 0.165, 4.644], [5.106, 0.636, 9.84], [0.577, 7.002, 2.098], [12.539, 9.068, 13.716], [5.305, 4.553, 10.436], [7.84, 6.594, 11.961], [7.982, 5.372, 7.0], [5.62, 2.721, 13.445], [13.295, 6.89, 10.461], [5.249, 2.731, 7.411], [2.7, 7.737, 9.321], [3.134, 7.042, 5.729], [7.679, 0.535, 3.954], [9.082, 10.728, 8.391], [3.232, 9.412, 2.304], [12.499, 13.562, 0.954], [13.011, 9.915, 3.137], [4.995, 6.067, 1.861], [11.377, 6.94, 5.96], [8.542, 6.132, 3.631], [7.768, 0.02, 7.392], [8.023, 13.826, 12.02], [2.168, 0.702, 2.888], [0.841, 11.859, 11.81], [10.38, 4.565, 13.629], [12.422, 3.372, 10.723], [11.62, 13.366, 8.029], [6.664, 9.75, 3.437], [11.828, 8.417, 9.317], [3.214, 4.776, 5.019], [5.787, 8.778, 7.46], [3.897, 5.504, 12.071], [1.753, 1.704, 12.226], [2.391, 8.859, 12.702], [0.49, 9.096, 6.72], [0.586, 2.508, 0.325], [3.846, 0.648, 4.54], [5.967, 7.875, 0.692], [10.297, 7.129, 8.198], [1.022, 4.027, 4.875], [10.443, 2.437, 9.986], [7.629, 10.656, 5.365]]}}, "structure_relaxed_by_dft": {"cubic_cell_side_angstrom": 13.807, "positions_angstrom": {"As": [[0.705, 2.74, 6.826], [4.645, 10.958, 3.471], [7.818, 9.829, 10.233], [9.495, 12.538, 13.332], [5.566, 1.175, 1.497], [4.205, 12.022, 6.951], [4.019, 7.8, 11.229], [10.649, 9.82, 3.668], [12.097, 7.071, 1.275], [6.241, 12.213, 12.239], [10.347, 9.103, 12.442], [11.179, 1.016, 6.167], [3.717, 10.262, 0.133], [8.196, 7.143, 0.443], [4.325, 6.875, 7.706], [9.399, 12.946, 8.98], [3.947, 2.79, 9.497], [12.846, 5.007, 8.921], [0.062, 0.291, 11.277], [6.408, 4.251, 1.206], [9.917, 5.451, 11.443], [13.4, 10.835, 5.263], [0.933, 12.245, 8.31], [7.406, 2.171, 8.323], [9.06, 12.559, 4.701], [11.378, 0.843, 2.754]], "S": [[8.556, 3.216, 6.655], [6.925, 5.835, 5.203], [13.625, 11.2, 9.98], [1.676, 12.56, 2.161], [9.827, 11.781, 2.752], [9.003, 4.17, 3.046], [1.141, 4.316, 8.44], [5.512, 3.02, 2.871], [6.945, 8.075, 9.115], [2.959, 11.272, 8.669], [2.581, 12.362, 0.324], [11.185, 10.561, 5.746], [12.046, 3.056, 2.561], [7.856, 0.797, 1.704], [12.251, 2.942, 6.823], [8.845, 9.349, 0.345], [4.501, 13.591, 11.867], [8.716, 3.7, 10.726], [3.601, 10.383, 5.406], [2.803, 13.735, 6.392], [6.048, 11.223, 10.18], [2.039, 4.003, 1.137], [10.628, 11.27, 11.793], [10.781, 3.676, 4.033], [1.574, 5.861, 0.414], [10.922, 0.505, 13.325], [1.194, 0.481, 9.304], [13.443, 7.074, 6.324], [12.408, 5.266, 13.778]], "Se": [[12.821, 0.182, 4.59], [5.063, 0.651, 9.85], [0.595, 7.018, 2.037], [12.465, 8.991, 13.617], [5.328, 4.556, 10.463], [7.781, 6.544, 11.951], [7.991, 5.317, 7.061], [5.513, 2.627, 13.394], [13.294, 6.736, 10.533], [5.197, 2.652, 7.432], [2.632, 7.625, 9.257], [3.122, 7.032, 5.614], [7.732, 0.66, 3.907], [9.169, 10.633, 8.356], [3.172, 9.409, 2.287], [12.511, 13.585, 0.874], [13.005, 9.934, 3.04], [4.953, 6.025, 1.892], [11.336, 6.938, 6.016], [8.507, 6.214, 3.705], [7.749, 13.766, 7.381], [7.994, 0.04, 11.957], [2.285, 0.74, 2.942], [0.86, 11.849, 11.828], [10.337, 4.561, 13.653], [12.345, 3.339, 10.686], [11.631, 13.324, 7.989], [6.706, 9.641, 3.446], [11.919, 8.367, 9.391], [3.198, 4.75, 4.977], [5.722, 8.867, 7.392], [3.887, 5.486, 12.08], [1.752, 1.713, 12.261], [2.264, 8.8, 12.619], [0.478, 9.156, 6.713], [0.642, 2.441, 0.463], [3.944, 0.553, 4.599], [5.907, 7.871, 0.752], [10.326, 7.138, 8.293], [0.977, 4.069, 4.79], [10.393, 2.362, 9.936], [7.598, 10.662, 5.367]]}}, "run_times": ["melt and quench on a learned NEP in LAMMPS, and an anneal on PET-MAD-S 1.6, 6 runs (97 to 103 atoms): 760 to 1,125 s each on 4 vCPUs (AMD EPYC, Intel Xeon).", "r²SCAN+rVV10 relaxation in VASP, 6 runs (97 to 103 atoms): 479 to 1,387 s each on 16 vCPUs (AMD EPYC, Intel Xeon).", "r²SCAN response to a field in VASP, 2 runs (97 atoms): 937 to 2,087 s each on 16 vCPUs (AMD EPYC, Intel Xeon).", "r²SCAN+rVV10 force constants in VASP, 2 runs (97 atoms): 400 to 455 s each on 16 vCPUs (AMD EPYC, Intel Xeon).", "r²SCAN+rVV10 elastic constants in VASP, 6 runs (97 to 103 atoms): 1,012 to 1,489 s each on 16 vCPUs (AMD EPYC, Intel Xeon).", "HSE06 levels in VASP, 4 runs (97 to 103 atoms): 160 to 1,809 s each on 16 vCPUs (AMD EPYC, Intel Xeon).", "r²SCAN optical spectrum in VASP, 4 runs (97 to 103 atoms): 359 to 665 s each on 16 vCPUs (AMD EPYC, Intel Xeon).", "r²SCAN response to a field in VASP, with no result, 2 runs: 175 to 208 s each on 16 vCPUs (AMD EPYC, Intel Xeon)."]}